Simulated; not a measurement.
{"formula": "C18H13Cl2N3OS", "space_group": "P-1", "property": "band gap", "method": {"name": "HSE06, without phonons or spin–orbit coupling, but for the values that name the coupling", "program": "dft", "known_error": ""}, "notes": ["Coordinates of k are in the reciprocal axes of the conventional cell."], "structure": {"cell": {"a": 8.199, "b": 8.064, "c": 14.302, "alpha": 98.93, "beta": 92.07, "gamma": 120.77}, "sites": [["C", "2i", 0.0027, 0.1493, 0.3936], ["C", "2i", 0.0128, 0.7637, 0.1882], ["C", "2i", 0.0615, 0.8026, 0.7637], ["C", "2i", 0.1041, 0.3731, 0.6458], ["C", "2i", 0.082, 0.6848, 0.336], ["C", "2i", 0.1195, 0.8515, 0.6761], ["C", "2i", 0.1211, 0.2424, 0.2185], ["C", "2i", 0.1252, 0.7299, 0.9093], ["C", "2i", 0.1377, 0.754, 0.252], ["C", "2i", 0.1729, 0.2938, 0.7932], ["C", "2i", 0.1858, 0.1995, 0.3751], ["C", "2i", 0.2285, 0.361, 0.7085], ["C", "2i", 0.2185, 0.6771, 0.4051], ["C", "2i", 0.2451, 0.2436, 0.288], ["C", "2i", 0.2853, 0.7269, 0.9598], ["C", "2i", 0.3061, 0.2858, 0.8598], ["C", "2i", 0.4154, 0.2398, 0.9844], ["C", "2i", 0.4915, 0.3362, 0.8476], ["H", "2i", -0.0011, 0.5802, 0.8908], ["H", "2i", 0.0455, 0.8891, 0.5392], ["H", "2i", 0.0586, 0.8165, 0.1231], ["H", "2i", 0.0881, 0.8242, 0.9558], ["H", "2i", 0.153, 0.4288, 0.5815], ["H", "2i", 0.1663, 0.273, 0.1497], ["H", "2i", 0.145, 0.5946, 0.4593], ["H", "2i", 0.2822, 0.8029, 0.2364], ["H", "2i", 0.3298, 0.8253, 0.4423], ["H", "2i", 0.2905, 0.6079, 0.3691], ["H", "2i", 0.3704, 0.4035, 0.6906], ["H", "2i", 0.3862, 0.2757, 0.2739], ["H", "2i", 0.423, 0.6136, 0.2087], ["O", "2i", 0.1909, 0.8051, 0.8262], ["N", "2i", 0.2597, 0.226, 0.9462], ["N", "2i", 0.273, 0.6733, 0.0413], ["N", "2i", 0.4411, 0.6939, 0.072], ["S", "2i", 0.4972, 0.1967, 0.086], ["Cl", "2i", 0.3424, 0.2064, 0.4629], ["Cl", "2i", 0.3484, 0.9146, 0.6556]], "relaxed_in": "r²SCAN+rVV10", "starting_structure": "a measured one from the Crystallography Open Database"}, "values": {"band_gap_eV": 3.65, "gap_type": "direct", "valence_top_at": "zone-boundary point k = (0.5, 0, −0.5)", "conduction_bottom_at": "zone-boundary point k = (0.5, 0, −0.5)", "least_direct_gap_eV": 3.65, "band_gap_with_spin_orbit_eV": 3.65}, "ground_state": {"method": "r²SCAN+rVV10", "program": "dft", "energy_above_hull_meV_per_atom": 333, "band_gap_eV": 2.92, "magnetic_order": "none"}, "notes_on_the_results": {"notes": ["The valence bands are as high at a point near k = (0.13, 0, 0.11), to within 0.01 eV.", "Spin–orbit coupling doesn't change the gap in r²SCAN on this structure, and so is taken not to change HSE06's.", "The remaining notes are on the crystal's structure and ground state.", "Its volume ends 7% smaller than in the measured structure from which it began. The calculation leaves out thermal and zero-point expansion."]}, "run_times": {"this_property": ["HSE06 single point with band energies (76 atoms, 12 k-points, bands at 7 k-points): 77 s on 32 vCPUs (Intel Xeon).", "r²SCAN single point, 2 runs (76 atoms): 10 s (18 k-points) and 18 s (60 k-points) on 16 vCPUs (AMD EPYC).", "r²SCAN single point with band energies, 3 runs (76 atoms, 18 k-points): from 12 s (bands at 15 k-points) to 37 s (bands at 95 k-points) on 16 vCPUs (AMD EPYC), summing to 78 s.", "r²SCAN+SOC single point with band energies (76 atoms, 18 k-points, with a search for the band edges over many further k-points): 36 s on 16 vCPUs (AMD EPYC).", "Together these used 79 vCPU-minutes.", "Of these, the runs added for a study of the band edges with spin–orbit coupling (methods run: r²SCAN, r²SCAN+SOC) used 38 vCPU-minutes.", "A calculation may also rest on runs that weren't added for it."]}}